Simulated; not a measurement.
{"formula": "Tl6O2Se", "space_group": "P31m", "property": "relaxed structure and formation energy", "method": {"name": "r²SCAN+rVV10", "program": "our DFT code", "known_error": "On layered crystals in our tests, it missed measured formation enthalpies by 0.08 eV per atom and volumes by 1.9% on average. Its competing phases and elements may have used any of our builds. Put on one zero, their energies agreed within 0.13 meV per atom in nine of ten, but about one magnetic run in fifty ended in another state."}, "notes": ["A learned potential took the relaxation's first steps, and DFT finished it. No distortion of lower symmetry was looked for, except any that an order of spins or orbitals brings, so the crystal may be unstable against one.", "The values with spin–orbit coupling rest on a further run, with no atom moved. All the others leave it out. In our tests on six compounds, our DFT code and VASP differed by 0.01 eV per atom on average in the coupling's effect on the formation energy.", "The hull is built from a list of measured and predicted phases of these elements, in the same method. Most of those were relaxed by a learned potential and then loosely by DFT, which in a few left the potential's cell as it was.", "Without spin–orbit coupling, which lowers free atoms of Tl, Pb, Bi and Po, the cohesive energy is too high.", "A label such as Tl1 counts that element's sites, in the structure's order.", "The formation energy is relative to hcp Tl, O₂ molecules and trigonal Se.", "Without spin–orbit coupling, a narrow gap in r²SCAN+rVV10 of a compound of Sb, Te, Hg or Tl can be too wide as well as too narrow.", "With spin–orbit coupling a gap in r²SCAN+rVV10 is usually too narrow, so it needn't be nearer the real one than the gap without."], "caution": "Some of these results are doubtful; see the notes after them.", "values": {"formation_energy_eV_per_atom": -0.557, "energy_above_hull_meV_per_atom": 38, "cohesive_energy_eV_per_atom": 3.06, "band_gap_eV": 0.77, "gap_is_direct": false, "least_direct_gap_eV": 1.08, "density_g_per_cm3": 9.64, "volume_Å3_per_atom": 25.6, "magnetic_order": "none", "formation_energy_with_spin_orbit_eV_per_atom": -0.484, "band_gap_with_spin_orbit_eV": 0.67, "least_direct_gap_with_spin_orbit_eV": 0.99, "dimensions_of_bonding": 2, "is_polar": true, "nearest_neighbours_Å": {"Tl–O": 2.52, "Tl–Se": 2.9}, "neighbours": {"Tl1": "2 O at 2.52 Å (95° apart) and 1 Se at 3.09 Å [TlO₂Se trigonal pyramid]", "Tl2": "2 O at 2.60 Å (92° apart), 1 Se at 2.90 Å and 4 Tl at 3.33 Å", "O": "6 Tl (3 at 2.52 and 3 at 2.60 Å) [OTl₆ octahedron, angles 80 to 102°]", "Se": "6 Tl (3 at 2.90 and 3 at 3.09 Å) [SeTl₆ octahedron, angles 75 to 111°]"}, "lowest_mixture_of_other_formulas": [{"formula": "Tl2O", "space_group": "R-3m", "share_of_atoms": 0.667, "formation_energy_eV_per_atom": -0.68, "structure_is_from": "the Materials Project"}, {"formula": "Tl2Se", "space_group": "P3", "share_of_atoms": 0.333, "formation_energy_eV_per_atom": -0.424, "structure_is_by_analogy": true}], "energy_above_that_mixture_meV_per_atom": 38}, "structure": {"cell": {"a": 6.461, "c": 6.373}, "sites": [["Tl", "3c", 0.3371, 0, 0], ["Tl", "3c", 0.5732, 0, 0.4843], ["O", "2b", "1/3", "2/3", 0.209], ["Se", "1a", 0, 0, 0.3442]], "relaxed_in": "r²SCAN+rVV10", "before_relaxation": {"source": "a calculated one, made by putting other elements into a structure from the Materials Project or the Crystallography Open Database and relaxing it with the learned potential PET-OMat", "space_group": "P31m", "cell": {"a": 6.715, "c": 6.854}, "sites": [["Tl", "3c", 0.379, 0, 0], ["Tl", "3c", 0.6048, 0, 0.4563], ["O", "2b", "1/3", "2/3", 0.2219], ["Se", "1a", 0, 0, 0.2462]]}}, "notes_on_the_results": {"notes": ["The crystal's relaxation moved far from the starting structure.", "Through its 2 O and 1 Se, each Tl shares edges with 3 Tl, and corners with 9 Tl (Tl–O/Se–Tl 75 to 163°).", "The strongest bonds, judged by their lengths, form layers, and the shortest contact between those is Tl–Tl at 3.62 Å.", "Another structure of this formula, one from Alexandria in space group C2/c, lies 17 meV per atom above the crystal.", "No moments survive from a start with parallel spins.", "The band gap is indirect, from L to Γ. The least direct gap lies at Γ."]}, "run_times": {"relaxation_and_ground_state": ["Our DFT code, r²SCAN+rVV10 single point, 2 runs (9 atoms, 4×4×4 k-mesh): 7 s and 27 s (spin-polarised) on 4 vCPUs.", "Our DFT code, r²SCAN+rVV10 relaxation (9 atoms, 81 k-points, 8 steps): 41 s on 4 vCPUs (Intel Xeon).", "Our DFT code, r²SCAN+rVV10 relaxation (9 atoms, 192 k-points, 2 steps): 6 s on 16 vCPUs (Intel Xeon).", "Our DFT code, r²SCAN+rVV10 single point with band energies (9 atoms, 5×5×5 k-mesh, bands at 106 k-points): 13 s on 16 vCPUs (Intel Xeon).", "Our DFT code, r²SCAN+rVV10 single point with band energies (9 atoms, 5×5×5 k-mesh, bands at 30 k-points): 10 s on 4 vCPUs (AMD EPYC).", "Our DFT code, r²SCAN+rVV10+SOC single point with band energies, 2 runs (9 atoms, 4×4×4 k-mesh): 12 s (bands at 9 k-points) and 13 s (with a search for the band edges over many further k-points) on 16 vCPUs (Intel Xeon).", "Together these used 17 vCPU-minutes."]}}